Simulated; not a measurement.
{"formula": "C26H40FeN2O2", "space_group": "P-1", "property": "refractive index and optical absorption", "method": {"name": "r²SCAN+rVV10 by independent particles, moved to HSE06's gap, without excitons, local fields, phonons or spin–orbit coupling", "program": "dft"}, "notes": ["The onsets rest on HSE06's gap, which is too narrow in such crystals, and leave out excitons, which lower a real edge and so take back much of that error, or reverse it. In our two tests, that gap lay 0.3 and 0.4 eV above the measured edge of absorption.", "Coordinates of k are in the reciprocal axes of the conventional cell.", "The remaining notes are on the crystal's structure and ground state.", "In a crystal of molecules, the gap in r²SCAN+rVV10 was typically 35 to 45% narrower than by G₀W₀ in our tests."], "caution": "Some of these results are doubtful; see the notes after them.", "values": {"refractive_index_at_long_wavelengths": 1.67, "electronic_permittivity": 2.78, "refractive_index_at_589_nm": 1.69, "refractive_index_at_589_nm_by_polarisation": {"at 21° from b": 1.63, "nearly perpendicular to the bc plane": 1.69, "at 9° from c": 1.74}, "birefringence_at_long_wavelengths": 0.096, "birefringence_at_589_nm": 0.108, "abbe_number": 51, "onset_of_direct_absorption_at_1_per_μm_eV": 6.04, "onset_above_band_gap_eV": 1.03, "onset_of_direct_absorption_at_10_per_μm_eV": 6.38, "direct_absorption_at_589_nm_per_μm": 0, "efficiency_of_an_ideal_solar_cell_0.5_μm_thick_by_direct_absorption_percent": 0.0}, "structure": {"cell": {"a": 5.89, "b": 7.845, "c": 12.188, "alpha": 100.1, "beta": 93.34, "gamma": 94.69}, "sites": [["N", "2i", 0.3978, 0.1942, 0.5697], ["H", "2i", 0.0529, 0.597, 0.7202], ["H", "2i", 0.0729, 0.5705, 0.8617], ["H", "2i", 0.0477, 0.2196, 0.5331], ["H", "2i", 0.1126, 0.575, 0.2381], ["H", "2i", 0.1088, 0.0461, 0.6032], ["H", "2i", 0.1428, 0.2634, 0.6761], ["H", "2i", 0.2302, 0.213, 0.8722], ["H", "2i", 0.2114, 0.8677, 0.8054], ["H", "2i", 0.1745, 0.178, 0.3693], ["H", "2i", 0.184, 0.709, 0.0593], ["H", "2i", 0.2025, 0.3967, 0.4346], ["H", "2i", 0.2655, 0.4015, 0.0249], ["H", "2i", 0.277, 0.8574, 0.3769], ["H", "2i", 0.4557, 0.0079, 0.085], ["H", "2i", 0.4657, 0.5197, 0.1304], ["H", "2i", 0.4355, 0.753, 0.2692], ["H", "2i", 0.4874, 0.4748, 0.3139], ["H", "2i", 0.4553, 0.7405, 0.7281], ["H", "2i", 0.5071, 0.3042, 0.0691], ["H", "2i", 0.5081, 0.9751, 0.3258], ["Fe", "1a", 0, 0, 0], ["C", "2i", 0.0447, 0.4393, 0.2125], ["C", "2i", 0.0818, 0.1223, 0.8716], ["C", "2i", 0.0722, 0.9389, 0.8363], ["C", "2i", 0.1366, 0.837, 0.0925], ["C", "2i", 0.1513, 0.1365, 0.1502], ["C", "2i", 0.161, 0.1804, 0.5956], ["C", "2i", 0.2411, 0.3256, 0.1873], ["C", "2i", 0.2799, -0.0038, 0.1058], ["C", "2i", 0.2984, 0.2922, 0.3943], ["C", "2i", 0.3778, 0.391, 0.0973], ["C", "2i", 0.4064, 0.3414, 0.2926], ["C", "2i", 0.4458, 0.8502, 0.3462], ["C", "2i", 0.4765, 0.253, 0.4795], ["O", "2i", 0.3172, 0.7294, 0.5341]], "relaxed_in": "r²SCAN+rVV10", "starting_structure": "a measured one from the Crystallography Open Database"}, "ground_state": {"method": "r²SCAN+rVV10", "program": "dft", "energy_above_hull_meV_per_atom": 119, "magnetic_order": "none"}, "notes_on_the_results": {"notes": ["The shift to HSE06's gap, of 1.86 eV, is probably set by d or f levels. It would then be false for the other transitions, and this spectrum far from the real one.", "Every transition is moved up by 1.86 eV, which makes the least direct gap 5.02 eV, as in HSE06. That is also its band gap.", "The transition across r²SCAN+rVV10's least direct gap, at the zone-boundary point k = (0, 0.5, −0.5), is forbidden or nearly so: its Kane energy 2|p|²/m is under 0.01 eV. The first transition at that point whose mean Kane energy is 1 eV or more lies 1.78 eV higher.", "Direct absorption that is under 1 per μm, but can still matter in a thick piece, begins at the least direct gap of 5.02 eV.", "Some polarisation reaches 1 per μm at 5.95 eV, and at 6.39 eV all of them do, a spread of 0.44 eV. The first polarisation lies at 6° from c and the last at 19° from b, 79° apart.", "Up to 12 eV, the mean ε₂, smoothed by 0.1 eV, has peaks of 3.8 at 6.9 eV and 2.8 at 9.0 eV.", "If this gap lies between the filled and the empty d levels of Fe, HSE06 may overstate it, since in pyrite it sets such levels over 1 eV farther apart than GW does (Zhang and Jiang, 2021, Front. Chem. 9, 747972). The onsets would then be too high, and the index too low.", "The remaining notes are on the crystal's structure and ground state.", "Its volume ends 7% smaller than in the measured structure from which it began. The calculation leaves out thermal and zero-point expansion."], "on_the_method": {"known_error": "In our test on pyrite, in which so large a shift was set by d levels, this method put the edge of absorption over 1 eV too high."}}, "run_times": {"this_property": ["HSE06 single point with band energies (71 atoms, 12 k-points, bands at 6 k-points): 37 s on 16 vCPUs (AMD EPYC).", "r²SCAN+rVV10 single point with independent-particle optics (71 atoms, 36 k-points, 18-point k-mesh for the optics, 245 bands, k·p interpolation between the k-points): 43 s on 16 vCPUs (AMD EPYC).", "r²SCAN+rVV10 single point with independent-particle optics (71 atoms, 36 k-points, 1 k-point for the optics, 98 empty bands): 43 s on 16 vCPUs (Intel Xeon).", "Together these used 33 vCPU-minutes."]}}